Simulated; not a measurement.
{"formula": "SrIn5Al", "space_group": "P4/mmm", "property": "plasma frequency and Fermi velocity", "method": {"name": "r²SCAN", "program": "The DFT code and BoltzTraP2 26.3.1", "known_error": "In our tests on 28 metals, its plasma frequencies missed the measured ones by 13% in the median and were mostly too high, most of all in the magnets Fe and FeSn, at 1.7 and 2.6 times the measured."}, "notes": ["BoltzTraP2 interpolated the bands from 4750 irreducible k-points. The sums over the Fermi surface are at 300 K, without spin–orbit coupling. The plasma frequency is Drude's, unscreened. All electrons are taken to have one mean free path λ, which isn't calculated. Correlations that make electrons heavier are left out."], "values": {"plasma_frequency_eV": 6.23, "rms_fermi_velocity_1e5_m_per_s": 10.3, "resistivity_times_mean_free_path_1e-16_ohm_m2": 14.1, "lowest_plasma_frequency_eV": 6.03, "highest_plasma_frequency_eV": 6.34, "resistivity_times_mean_free_path_along_best_axis_1e-16_ohm_m2": 14.0, "resistivity_times_mean_free_path_along_worst_axis_1e-16_ohm_m2": 14.1}, "structure": {"cell": {"a": 4.933, "c": 7.709}, "sites": [["Sr", "1a", 0, 0, 0], ["In", "1c", 0.5, 0.5, 0], ["In", "4i", 0, 0.5, 0.2982], ["Al", "1b", 0, 0, 0.5]], "relaxed_in": "r²SCAN", "starting_structure": "a calculated one from the Alexandria database"}, "ground_state": {"method": "r²SCAN", "program": "dft", "energy_above_hull_meV_per_atom": 85, "magnetic_order": "none"}, "notes_on_the_results": {"notes": ["The plasma frequency is 6.34 eV in the ab plane and 6.03 along c, with a root mean square of 6.23. On their own k-mesh, these sums have 0.38 states per eV and atom at the Fermi level.", "The resistivity times λ is 14.0 × 10⁻¹⁶ Ω m² in the ab plane and 14.1 along c, with a harmonic mean of 14.1."]}, "run_times": {"this_property": ["r²SCAN single point with band energies, 2 runs (7 atoms, 256 k-points): 26 s (bands at 50 k-points) and 30 s (bands at 126 k-points) on 4 vCPUs (Intel Xeon).", "r²SCAN single point with band energies, 10 runs (7 atoms, 256 k-points): from 4 s (bands at 280 k-points) to 37 s (bands at 2,375 k-points) on 16 vCPUs, summing to 2.8 min.", "BoltzTraP2, band interpolation and Boltzmann transport, 5 runs (7 atoms, 5 bands): from 9 s (50 irreducible k-points) to 25 s (1,764 irreducible k-points) on 4 vCPUs (AMD EPYC), summing to 67 s.", "BoltzTraP2, band interpolation and Boltzmann transport (7 atoms, 5 bands, 4,750 irreducible k-points): 1.8 min on 32 vCPUs (AMD EPYC).", "Together these used 1.8 vCPU-hours."]}}